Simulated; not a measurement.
{"formula": "C14H24LiP", "space_group": "P-1", "property": "orbital make-up of the electronic states", "method": {"name": "r²SCAN+rVV10, with Löwdin's projections of the states", "program": "our DFT code", "known_error": "In our tests on 61 crystals, our DFT code and VASP agreed within 0.05 eV on a centre and 1 point on a share nine times in ten, but another choice of orbitals often changes a share by 10 to 60% of itself, and typically moves a centre by 0.1 eV, or by 0.3 for an early metal's d and 0.7 for a metal's p."}, "notes": ["Our DFT code projects the states on free atoms' orbitals, made orthogonal by Löwdin's method, and our own script averages over energy, so counts and shares are approximate.", "A shell's centre is the mean energy of the middle 80% of its filled states, over all its element's atoms, and its marks are the means around their 10% and 90% points. Its count includes its share of the bonds, so a formally empty shell has one too.", "Energies are from the valence-band top, and states are counted down to −12 eV, or −17 for C 2p and P 3p. A shell may have gaps between its marks, so its centre is a mean and needn't be a level. Weight in a distant band can pull a mark far out, and the centre too.", "The shares of the highest filled and the lowest empty state are means over any states that are degenerate with them. Those within 0.3 eV can differ, since a flatter band nearby can outweigh that state.", "The rest of the states lies in shells that aren't named, such as most elements' outer s, or in no orbital, as between the atoms. At the lowest empty state it is so large that the named shells are a poor description. Most metals' empty p shells aren't projected on, so their neighbours' counts and shares take in part of that weight.", "The remaining notes are on the crystal's structure and ground state.", "In a crystal of molecules, the gap in r²SCAN+rVV10 was typically 35 to 45% narrower than by G₀W₀ in our tests."], "structure": {"cell": {"a": 7.936, "b": 8.908, "c": 10.382, "alpha": 88.45, "beta": 76.86, "gamma": 70.97}, "sites": [["Li", "2i", 0.1152, 0.3853, 0.1316], ["C", "2i", 0.037, 0.3303, 0.3437], ["C", "2i", 0.0234, 0.7596, 0.7352], ["C", "2i", 0.0392, 0.202, 0.8651], ["C", "2i", 0.0545, 0.5077, 0.6683], ["C", "2i", 0.1519, 0.653, 0.7961], ["C", "2i", 0.171, 0.4951, 0.7569], ["C", "2i", 0.2454, 0.1485, 0.8032], ["C", "2i", 0.2801, 0.0744, 0.6644], ["C", "2i", 0.3053, 0.8669, 0.3024], ["C", "2i", 0.3386, 0.3577, 0.9678], ["C", "2i", 0.3418, 0.0212, 0.8892], ["C", "2i", 0.3828, 0.5738, 0.2898], ["C", "2i", 0.4501, 0.7097, 0.319], ["C", "2i", 0.4743, 0.6992, 0.4613], ["P", "2i", 0.3269, 0.3232, 0.8068], ["H", "2i", 0.0022, 0.9039, 0.1152], ["H", "2i", 0.0225, 0.1123, 0.2527], ["H", "2i", 0.0045, 0.2692, 0.959], ["H", "2i", 0.0405, 0.7258, 0.2006], ["H", "2i", 0.0371, 0.4105, 0.619], ["H", "2i", 0.1389, 0.2833, 0.4012], ["H", "2i", 0.1729, 0.8698, 0.3652], ["H", "2i", 0.2179, 0.1599, 0.5974], ["H", "2i", 0.2243, 0.6842, 0.8619], ["H", "2i", 0.2203, 0.979, 0.6721], ["H", "2i", 0.2589, 0.5815, 0.3653], ["H", "2i", 0.2924, 0.9202, 0.8876], ["H", "2i", 0.2902, 0.8788, 0.2002], ["H", "2i", 0.3095, 0.0661, 0.9917], ["H", "2i", 0.3344, 0.9706, 0.3324], ["H", "2i", 0.3621, 0.4716, 0.9731], ["H", "2i", 0.3504, 0.5819, 0.1926], ["H", "2i", 0.3462, 0.6983, 0.5282], ["H", "2i", 0.4257, 0.0215, 0.6199], ["H", "2i", 0.4177, 0.4095, 0.5273], ["H", "2i", 0.4539, 0.2646, 0.9935], ["H", "2i", 0.4903, 0.9772, 0.853], ["H", "2i", 0.4836, 0.4573, 0.294], ["H", "2i", 0.4928, 0.2006, 0.5067]], "relaxed_in": "r²SCAN+rVV10", "starting_structure": "a measured one from the Crystallography Open Database"}, "values": {"filled_shells": {"C 2p": {"electrons_per_atom": 3.3, "centre_eV": -4.92, "lower_mark_eV": -9.9, "upper_mark_eV": -1.3}, "P 3p": {"electrons_per_atom": 2.6, "centre_eV": -5.91, "lower_mark_eV": null, "upper_mark_eV": -2.6}, "H 1s": {"electrons_per_atom": 0.6, "centre_eV": -5.24, "lower_mark_eV": -8.7, "upper_mark_eV": -3.3}}, "shares_within_0.3_eV_of_the_valence_band_top_percent": {"C 2p": 83, "H 1s": 2, "P 3p": 1, "the rest": 14}, "shares_within_0.3_eV_of_the_conduction_band_bottom_percent": {"C 2p": 37, "H 1s": 19, "P 3p": 5, "the rest": 39}, "shares_of_the_highest_filled_state_percent": {"C 2p": 84, "H 1s": 2, "P 3p": 1, "the rest": 13}, "shares_of_the_lowest_empty_state_percent": {"H 1s": 30, "C 2p": 12, "P 3p": 2, "the rest": 56}}, "ground_state": {"method": "r²SCAN+rVV10", "program": "our DFT code", "energy_above_hull_meV_per_atom": 101, "magnetic_order": "none"}, "notes_on_the_results": {"notes": ["Part of P 3p lies far down, among the s bands, which pull its lower mark down to −12.7 eV, so that isn't given as a value."]}, "run_times": {"this_property": ["Our DFT code, r²SCAN+rVV10 single point with density of states (80 atoms, 36 k-points, 336-point k-mesh for the density of states): 2.2 min on 16 vCPUs (AMD EPYC)."]}}